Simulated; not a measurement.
{"film": "amorphous SiO₂ with one OH group to six Si", "guest": "W", "method": "Plane-wave PAW DFT in our DFT code, at Γ, in fixed periodic cells with one added atom of the guest. Many starts were proposed by a learned potential, and r²SCAN found every structure here, with a cutoff of 330 eV, coarse grids and a held total spin. Energies are single points at those structures, with a free spin and the program's search for lower electronic states, in r²SCAN, r²SCAN+rVV10 and PBEsol at 570 eV, and in HSE06 and DD-PBE0 at 510 eV. (The cutoffs are smooth, and the program's warnings quote their upper ends, 10% higher.) Another method may prefer another site, spin or path than r²SCAN's. DD-PBE0 is PBE0 with 1/ε∞ of exact exchange, here 0.47. A full shell with a wide gap was tested for a magnetic state only in r²SCAN. There is no spin–orbit coupling, and no thermal or zero-point term. A cell's highest filled and lowest empty Kohn–Sham levels are given where they lie at the guest, shifted for its images, which can put them outside the gap.", "cells": "The film is modelled by 5 periodic cells, with no surface, which were chosen from 12 for a low energy and a wide gap. Each was built from chosen groups, with no dangling bond, by Wooten, Winer and Weaire's bond switching on our own rough springs, at a chosen 2.15 g/cm³, so its chemistry is assumed, and a deposited film has more defects. The learned potential PET-MAD-S 1.6 then relaxed each, with or without a brief anneal, and kept whichever of 60 or more local disturbances lowered it, and r²SCAN+rVV10 relaxed it to zero stress. This record uses 3 of them.", "check_against_measurements": "We found no measured energy of solution or charge level to check these against. Ten ions' bonds in silica, two silicate glasses and As₂Se₃ were a mean of 3.7% from those in X-ray absorption, and mostly too long, which missed our mark of 3%. The measured ions have compensating charges nearby, which these lack, and six are in a glass of another composition.", "known_errors": "Cells scatter by a median 0.14 eV, and in 10 trials another seed's first search moved the stablest energy by a mean of 0.15 eV (each about 6% of a typical one), and at worst by 0.65 eV. In cells four times as large, 9 energies at charge +1 moved by a mean of 0.02 eV (about 1%), 16 at +2 by 0.10 eV (2%), and 10 at higher charges by 0.25 eV (5%), and at worst by 0.53 eV. About a tenth of charged sites have a potential that is centred away from the guest, and can be further off. VASP's r²SCAN, at the same structures, differed from 21 energies of solution by a mean of 0.04 eV (1.5%). A search twice as hard found a site over 0.1 eV lower for 16 of 81 charges, and ended that much higher for 3. Real films have rarer and deeper sites, and other defects, than a few small cells do, and their density may differ.", "film_alone": {"atoms_in_a_cell": {"Si": 36, "O": 75, "H": 6}, "density_g_per_cm3": 2.2, "r²SCAN_permittivity_at_Γ_as_a_median_of_three_cells": {"static": 3.94, "optical": 2.13}, "gap_at_Γ_eV": {"r²SCAN": 6.36, "r²SCAN+rVV10": 6.23, "PBEsol": 5.64, "HSE06": 7.5, "DD-PBE0": 10.59}}, "definitions": "An energy of solution is that of moving one atom from its own crystal (bcc W, relaxed in each semilocal method on a dense mesh), or from the vacuum, to the lowest site found in a cell. Any electrons go to or from the middle of that method's gap. A real contact sets another Fermi level, and each eV higher adds the charge × 1 eV, so a negative energy needn't mean that the metal dissolves. A charge is the whole cell's, and needn't be the guest's oxidation state. Its images are corrected by Kumagai and Oba's scheme. Charges from 0 to +3 were tried. A learned potential relaxed over 100 starts in a cell, in its voids and its bonds, and at each charge r²SCAN relaxed the lowest few and some others. The guest replaces no atom, so a slow reaction with the film could end lower. A charge has values only if r²SCAN leaves no loose electron, hole or spin in the film in at least half of the cells, though the film's own bonds may take up or give a pair of electrons. A level under 0 or over the gap lies in a band. Two of the film's atoms count as bonded up to 0.33 Å over their covalent radii's sum, unless both are Si, Ge, B or P and they share two or more N, O or C neighbours. A bond is listed as broken or made only if their distance also changes by over 0.5 Å, and a metal's contacts with metals, Si or Ge aren't listed.", "stablest_charge_at_mid-gap": {"r²SCAN": "+1", "r²SCAN+rVV10": "+1", "PBEsol": "+1", "HSE06": "+1", "DD-PBE0": "+1"}, "its_mean_energy_of_solution_eV": {"from_its_crystal": {"r²SCAN": 3.13, "r²SCAN+rVV10": 3.1, "PBEsol": 3.72}, "from_the_free_atom": {"r²SCAN": -4.79, "r²SCAN+rVV10": -5.25, "PBEsol": -5.43, "HSE06": -4.41, "DD-PBE0": -4.3}}, "references'_moments_μB": {"the_free_atom": 6.0}, "mean_charge_levels_over_the_valence_edge_eV": {"r²SCAN": {"+3/+2": -0.1, "+2/+1": 1.57, "+1/0": 3.29}, "r²SCAN+rVV10": {"+3/+2": -0.09, "+2/+1": 1.57, "+1/0": 3.28}, "PBEsol": {"+3/+2": -0.38, "+2/+1": 1.62, "+1/0": 3.23}, "HSE06": {"+3/+2": 0.95, "+2/+1": 2.52, "+1/0": 4.12}, "DD-PBE0": {"+3/+2": 2.89, "+2/+1": 4.34, "+1/0": 5.81}}, "methods_agree_on": {"the_stablest_charge": true, "the_sign_from_its_crystal": true, "the_sign_from_the_free_atom": true}, "by_charge": {"0": {"mean_from_its_crystal_eV": {"r²SCAN": 3.24, "r²SCAN+rVV10": 3.27, "PBEsol": 4.12}, "mean_from_the_free_atom_eV": {"r²SCAN": -4.69, "r²SCAN+rVV10": -5.09, "PBEsol": -5.02, "HSE06": -4.04, "DD-PBE0": -3.79}, "r²SCAN_lowest_sites": {"cell 1": {"from_its_crystal_eV": 3.09, "film's_bonds_changed": {"broken": {"Si–O": 2, "O–H": 2}, "made": {"Si–O": 2}}, "neighbours_Å": "H 1.66, H 1.67, O 1.92, O 1.93, O 2.42, O 2.87", "guest's_Bader_charge_e": 1.89, "cell's_moment_μB": 2.0, "guest's_Hirshfeld_moment_μB": 1.66, "highest_filled_level": {"over_the_film's_valence_edge_eV": 3.95, "share_on_the_guest": 0.59}, "lowest_empty_level": {"over_the_film's_valence_edge_eV": 5.43, "share_on_the_guest": 0.54}, "atoms_within_3.6_Å_of_the_guest_xyz": "H 0.26 1.60 -0.35; H -0.31 0.30 -1.61; O -1.61 0.36 0.98; O 1.87 -0.31 0.38; O 0.09 -2.24 0.90; O 0.44 -2.26 -1.71; Si -2.49 1.72 0.81; O 0.42 -0.80 3.04; Si 3.01 0.73 0.81; Si 0.46 -3.21 -0.38; Si 0.20 -2.32 2.55; O -1.62 3.06 0.64"}, "cell 2": {"from_its_crystal_eV": 3.41, "film's_bonds_changed": {"broken": {"O–H": 2}}, "neighbours_Å": "H 1.69, H 1.70, O 1.89, O 1.96, O 2.38", "guest's_Bader_charge_e": 1.93, "cell's_moment_μB": 2.0, "guest's_Hirshfeld_moment_μB": 1.66, "highest_filled_level": {"over_the_film's_valence_edge_eV": 3.8, "share_on_the_guest": 0.6}, "lowest_empty_level": {"over_the_film's_valence_edge_eV": 5.68, "share_on_the_guest": 0.51}, "atoms_within_3.6_Å_of_the_guest_xyz": "H 0.46 0.65 1.49; H 0.39 1.46 -0.77; O 1.39 -0.99 -0.82; O -1.55 -1.17 -0.21; O -1.85 1.48 0.18; O -1.91 0.29 -2.27; Si -2.10 -1.25 -1.73; Si -2.42 1.55 -1.38; Si 2.15 -0.91 -2.25; O 0.34 -3.00 1.58"}, "cell 3": {"from_its_crystal_eV": 3.22, "film's_bonds_changed": {"broken": {"O–H": 2}}, "neighbours_Å": "H 1.67, H 1.69, O 1.92, O 1.96, O 2.60", "guest's_Bader_charge_e": 1.92, "cell's_moment_μB": 2.0, "guest's_Hirshfeld_moment_μB": 1.7, "highest_filled_level": {"over_the_film's_valence_edge_eV": 3.48, "share_on_the_guest": 0.6}, "lowest_empty_level": {"over_the_film's_valence_edge_eV": 5.29, "share_on_the_guest": 0.52}, "atoms_within_3.6_Å_of_the_guest_xyz": "H -0.72 1.40 0.55; H 0.41 0.53 -1.55; O -1.35 -1.33 -0.33; O 1.63 -0.26 1.04; O -1.32 -0.79 2.10; Si -1.91 -1.93 1.07; Si 3.04 0.50 0.72; O 2.65 1.83 -0.14; O 2.36 -1.44 -2.06; H 2.40 -1.90 1.64"}}}, "+1": {"mean_from_its_crystal_eV": {"r²SCAN": 3.13, "r²SCAN+rVV10": 3.1, "PBEsol": 3.72}, "mean_from_the_free_atom_eV": {"r²SCAN": -4.79, "r²SCAN+rVV10": -5.25, "PBEsol": -5.43, "HSE06": -4.41, "DD-PBE0": -4.3}, "r²SCAN_lowest_sites": {"cell 1": {"from_its_crystal_eV": 2.76, "charge_correction_in_that_eV": 0.42, "film's_bonds_changed": {"broken": {"Si–O": 1, "O–H": 2}, "made": {"Si–O": 1}}, "neighbours_Å": "H 1.65, H 1.67, O 1.81, O 1.85, O 2.27, O 2.57", "guest's_Bader_charge_e": 2.29, "cell's_moment_μB": 1.0, "guest's_Hirshfeld_moment_μB": 0.87, "highest_filled_level": {"over_the_film's_valence_edge_eV": 0.94, "share_on_the_guest": 0.61}, "lowest_empty_level": {"over_the_film's_valence_edge_eV": 3.18, "share_on_the_guest": 0.55}, "atoms_within_3.6_Å_of_the_guest_xyz": "H -0.42 -0.17 -1.59; H 0.21 1.46 -0.78; O -1.64 0.53 0.56; O 1.85 -0.13 -0.02; O 0.18 -2.22 0.45; O 0.33 -0.71 2.45; Si 0.27 -2.31 2.12; O 0.03 1.85 2.59; Si -2.58 1.89 0.37; O 0.53 -2.33 -2.19; Si 3.11 0.84 0.39; Si 0.53 -3.22 -0.85; O -1.62 3.14 0.18; Si 0.22 0.54 3.53"}, "cell 2": {"from_its_crystal_eV": 3.35, "charge_correction_in_that_eV": 0.41, "film's_bonds_changed": {"broken": {"O–H": 2}}, "neighbours_Å": "H 1.68, H 1.68, O 1.81, O 1.87, O 2.22", "guest's_Bader_charge_e": 2.29, "cell's_moment_μB": 1.0, "guest's_Hirshfeld_moment_μB": 0.82, "highest_filled_level": {"over_the_film's_valence_edge_eV": 1.32, "share_on_the_guest": 0.56}, "lowest_empty_level": {"over_the_film's_valence_edge_eV": 2.79, "share_on_the_guest": 0.55}, "atoms_within_3.6_Å_of_the_guest_xyz": "H 0.37 0.43 1.58; H 0.42 1.36 -0.89; O 1.39 -0.73 -0.91; O -1.46 -1.15 -0.22; O -1.64 1.49 0.13; O -1.79 0.31 -2.26; Si -2.05 -1.22 -1.77; Si -2.29 1.62 -1.43; O 0.48 -2.90 1.57; Si 2.29 -0.76 -2.31; Si -2.24 2.44 1.38"}, "cell 3": {"from_its_crystal_eV": 3.29, "charge_correction_in_that_eV": 0.43, "film's_bonds_changed": {"broken": {"O–H": 2}}, "neighbours_Å": "H 1.66, H 1.68, O 1.83, O 1.83, O 2.56, O 2.76", "guest's_Bader_charge_e": 2.24, "cell's_moment_μB": 1.0, "guest's_Hirshfeld_moment_μB": 0.85, "highest_filled_level": {"over_the_film's_valence_edge_eV": 1.11, "share_on_the_guest": 0.59}, "lowest_empty_level": {"over_the_film's_valence_edge_eV": 2.92, "share_on_the_guest": 0.56}, "atoms_within_3.6_Å_of_the_guest_xyz": "H -0.73 1.40 0.49; H 0.01 0.91 -1.41; O -1.58 -0.88 0.26; O 1.33 0.34 1.20; O 2.08 -0.79 -1.25; O -0.02 -2.03 -1.88; Si -2.16 -1.42 1.74; O -1.63 -0.27 2.75; Si 2.82 1.11 1.28; Si 1.60 -2.20 -1.94; O 2.52 2.48 0.48"}}}, "+2": {"mean_from_its_crystal_eV": {"r²SCAN": 4.74, "r²SCAN+rVV10": 4.65, "PBEsol": 4.92}, "mean_from_the_free_atom_eV": {"r²SCAN": -3.19, "r²SCAN+rVV10": -3.71, "PBEsol": -4.23, "HSE06": -3.18, "DD-PBE0": -3.35}, "r²SCAN_lowest_sites": {"cell 1": {"from_its_crystal_eV": 4.18, "charge_correction_in_that_eV": 1.65, "film's_bonds_changed": {"broken": {"Si–O": 1, "O–H": 2}, "made": {"Si–O": 1}}, "neighbours_Å": "H 1.67, H 1.67, O 1.82, O 1.84, O 2.08, O 2.18, O 2.20", "guest's_Bader_charge_e": 2.6, "cell's_moment_μB": 0, "lowest_empty_level": {"over_the_film's_valence_edge_eV": 1.84, "share_on_the_guest": 0.54}, "atoms_within_3.6_Å_of_the_guest_xyz": "H 0.14 1.24 -1.11; H -0.17 -0.15 -1.65; O -1.75 0.50 0.12; O 1.83 -0.06 -0.15; O 0.05 -2.08 -0.09; O 0.24 1.54 1.52; O 0.16 -0.81 2.03; H 0.73 2.38 1.37; Si 0.14 -2.42 1.59; Si 0.22 0.62 2.93; Si -2.65 1.90 -0.16; Si 3.15 0.93 -0.08; Si 0.42 -3.09 -1.45; O -1.61 3.09 -0.36; O 0.31 -2.19 -2.76"}, "cell 2": {"from_its_crystal_eV": 4.9, "charge_correction_in_that_eV": 1.56, "film's_bonds_changed": {"broken": {"O–H": 2}}, "neighbours_Å": "H 1.66, H 1.66, O 1.77, O 1.80, O 2.05, O 2.52", "guest's_Bader_charge_e": 2.48, "cell's_moment_μB": 0, "lowest_empty_level": {"over_the_film's_valence_edge_eV": 1.41, "share_on_the_guest": 0.53}, "atoms_within_3.6_Å_of_the_guest_xyz": "H -0.22 1.62 0.27; H 0.35 0.79 1.42; O 1.28 0.39 -1.17; O -1.77 -0.12 -0.32; O 0.43 -1.51 1.32; O 0.00 -2.32 -0.98; Si 0.99 -2.79 0.23; Si -2.23 0.09 -1.96; O -1.27 -0.96 -2.72; O -1.78 1.60 -2.26; Si 0.17 -1.50 3.04; Si 2.21 0.49 -2.59; O 0.03 0.05 3.49; O 2.50 -2.44 -0.12; O -1.80 3.08 -0.06; Si -0.95 -2.52 -2.35"}, "cell 3": {"from_its_crystal_eV": 5.13, "charge_correction_in_that_eV": 1.48, "film's_bonds_changed": {"broken": {"O–H": 2}, "made": {"O–H": 1}}, "neighbours_Å": "H 1.66, O 1.86, O 1.94, O 2.18, O 2.29", "guest's_Bader_charge_e": 2.11, "cell's_moment_μB": 2.0, "guest's_Hirshfeld_moment_μB": 1.64, "highest_filled_level": {"over_the_film's_valence_edge_eV": 0.83, "share_on_the_guest": 0.59}, "lowest_empty_level": {"over_the_film's_valence_edge_eV": 2.47, "share_on_the_guest": 0.61}, "atoms_within_3.6_Å_of_the_guest_xyz": "H -0.09 1.32 -1.01; O -1.74 -0.12 0.63; O 1.18 0.51 1.45; O -0.15 -1.41 -1.66; O 1.95 -0.27 -1.17; Si 1.51 -1.71 -1.79; H 1.97 -0.76 2.32; Si -2.34 -0.78 2.02; Si 2.49 1.57 1.44; O -1.57 -2.21 2.17; Si -1.32 -1.52 -2.90; O -1.95 -0.07 -2.95; O 1.92 -2.87 -0.79; Si 3.38 0.59 -1.05; O 2.05 2.88 0.63"}}}, "+3": {"mean_from_its_crystal_eV": {"r²SCAN": 8.01, "r²SCAN+rVV10": 7.85, "PBEsol": 8.11}, "mean_from_the_free_atom_eV": {"r²SCAN": 0.09, "r²SCAN+rVV10": -0.5, "PBEsol": -1.03, "HSE06": -0.37, "DD-PBE0": -0.94}, "r²SCAN_lowest_sites": {"cell 1": {"from_its_crystal_eV": 7.99, "charge_correction_in_that_eV": 3.55, "film's_bonds_changed": {"broken": {"O–H": 1}}, "neighbours_Å": "H 1.66, O 1.78, O 2.08, O 2.09, O 2.12, O 2.15", "guest's_Bader_charge_e": 2.52, "cell's_moment_μB": 1.0, "guest's_Hirshfeld_moment_μB": 0.81, "highest_filled_level": {"over_the_film's_valence_edge_eV": -1.52, "share_on_the_guest": 0.59}, "lowest_empty_level": {"over_the_film's_valence_edge_eV": -0.38, "share_on_the_guest": 0.57}, "atoms_within_3.6_Å_of_the_guest_xyz": "H 0.20 1.32 -0.98; O 0.42 -1.15 -1.28; O -1.32 0.55 1.52; O -1.96 0.10 -0.72; O 1.49 -1.08 1.05; O 1.23 1.29 1.20; Si -2.81 0.38 0.73; H -1.30 0.87 2.49; Si 2.16 0.14 1.99; Si -0.10 -2.24 -2.52; Si -2.48 -0.71 -2.18; O -1.21 -3.16 0.46; Si 1.00 2.96 1.60; O -1.69 -2.12 -2.24; O 0.19 3.54 0.37; Si 2.46 -2.50 0.75"}, "cell 2": {"from_its_crystal_eV": 8.35, "charge_correction_in_that_eV": 3.58, "film's_bonds_changed": "none", "neighbours_Å": "O 2.16, O 2.17, O 2.18, O 2.19, O 2.21, O 2.42", "guest's_Bader_charge_e": 2.07, "cell's_moment_μB": 3.0, "guest's_Hirshfeld_moment_μB": 2.56, "highest_filled_level": {"over_the_film's_valence_edge_eV": -1.28, "share_on_the_guest": 0.69}, "lowest_empty_level": {"over_the_film's_valence_edge_eV": 1.3, "share_on_the_guest": 0.74}, "atoms_within_3.6_Å_of_the_guest_xyz": "O 1.42 0.75 1.44; O -1.26 -0.22 1.75; O 0.45 2.13 -0.15; O 1.47 0.09 -1.63; O -1.32 -0.26 -1.76; O -0.79 -2.22 0.52; H -1.02 0.32 2.52; H 2.21 -0.52 -1.54; Si 1.60 2.40 1.08; Si -1.45 -1.91 2.02; O -1.90 2.17 -1.25; Si -0.42 2.81 -1.43; Si -2.54 0.94 -2.08; O 0.26 2.11 -2.73; Si -1.30 -1.63 -2.78; Si 2.02 0.05 2.87; O -0.69 -2.85 -1.93; Si 1.55 1.16 -2.99"}, "cell 3": {"from_its_crystal_eV": 7.7, "charge_correction_in_that_eV": 3.43, "film's_bonds_changed": {"broken": {"O–H": 2}, "made": {"O–H": 1}}, "neighbours_Å": "H 1.67, O 1.80, O 1.80, O 2.16, O 2.21", "guest's_Bader_charge_e": 2.48, "cell's_moment_μB": 1.0, "guest's_Hirshfeld_moment_μB": 0.84, "highest_filled_level": {"over_the_film's_valence_edge_eV": -1.7, "share_on_the_guest": 0.59}, "lowest_empty_level": {"over_the_film's_valence_edge_eV": 0.12, "share_on_the_guest": 0.56}, "atoms_within_3.6_Å_of_the_guest_xyz": "H -0.19 1.29 -1.04; O -1.67 -0.40 0.54; O 1.06 0.71 1.27; O -0.14 -1.46 -1.58; O 1.91 -0.34 -1.06; Si 1.51 -1.80 -1.74; Si -2.31 -0.96 2.03; Si 2.56 1.57 1.48; O -1.84 -0.09 -2.90; O -1.80 0.21 3.01; Si -1.31 -1.59 -2.86; O -1.51 -2.35 2.16; Si 3.40 0.49 -0.97"}}}}, "doubts": ["Some of these results are doubtful; see the notes after them."], "notes_on_the_results": {"doubts": ["At charge 0 in cell 1, the film ends 0.32 eV lower in r²SCAN once the guest is taken out again, and that gain isn't counted.", "At charge 0 in cell 3, the film ends 0.06 eV lower in r²SCAN once the guest is taken out again, and that gain isn't counted.", "At charge +1 in cell 1, the film ends 0.32 eV lower in r²SCAN once the guest is taken out again, and that gain isn't counted.", "At charge +2 in cell 1, the film ends 0.34 eV lower in r²SCAN once the guest is taken out again, and that gain isn't counted.", "At charge +2, the cells' sites rank quite differently in DD-PBE0 than in r²SCAN, so the mean there is probably too high, and its levels unsure.", "At charge +3, the cells' sites rank quite differently in DD-PBE0 than in r²SCAN, so the mean there is probably too high, and its levels unsure."]}, "run_times": ["the guest's starting places, by geometry alone, 3 runs: 8 to 9 s each on 4 vCPUs (AMD EPYC 9755).", "relaxations with a learned potential, and not DFT, 24 runs (118 atoms): 4 to 30 s each on one shared H100.", "relaxations at each charge, in r²SCAN at the searches' cutoff, in our DFT code, 3 runs (118 atoms): 239 to 278 s each on one H100.", "single points in r²SCAN, then r²SCAN+rVV10, then PBEsol, with the search for lower states, in our DFT code, 15 runs (117 to 118 atoms): 43 to 459 s each on 8 vCPUs (AMD EPYC, AMD EPYC 9755, AMD EPYC 9845, Intel Xeon).", "single points in HSE06, then DD-PBE0, with the search for lower states, in our DFT code, 3 runs (117 atoms): 13 to 15 s each on one H200.", "relaxations at each charge, in r²SCAN at the searches' cutoff, in our DFT code (118 atoms): 1,877 s on 4 vCPUs (AMD EPYC 9755).", "single points in HSE06, then DD-PBE0, with the search for lower states, in our DFT code, 12 runs (118 atoms): 29 to 60 s each on one H100.", "relaxations of the film with the guest taken out, in r²SCAN at the searches' cutoff, in our DFT code, 3 runs (117 atoms): 819 to 1,062 s each on 4 vCPUs (AMD EPYC 9755).", "single points in r²SCAN, with the search for lower states, in our DFT code, 3 runs (117 atoms): 108 to 199 s each on 8 vCPUs (AMD EPYC 9755).", "the free atom in r²SCAN, in our DFT code (1 atoms): 44 s on 8 vCPUs (AMD EPYC).", "the free atom in r²SCAN+rVV10, in our DFT code (1 atoms): 45 s on 8 vCPUs (AMD EPYC).", "the free atom in PBEsol, in our DFT code (1 atoms): 18 s on 8 vCPUs (AMD EPYC).", "the free atom in HSE06, in our DFT code (1 atoms): 46 s on 8 vCPUs (AMD EPYC).", "the free atom in DD-PBE0, in our DFT code (1 atoms): 54 s on 8 vCPUs (AMD EPYC).", "the guest's own crystal, relaxed in r²SCAN, in our DFT code (1 atoms): 10 s on 8 vCPUs (AMD EPYC).", "the guest's own crystal, relaxed in r²SCAN+rVV10, in our DFT code (1 atoms): 9 s on 8 vCPUs (AMD EPYC).", "the guest's own crystal, relaxed in PBEsol, in our DFT code (1 atoms): 8 s on 8 vCPUs (AMD EPYC)."]}